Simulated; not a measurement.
{"formula": "SiC", "space_group": "P6_3mc", "property": "vacancy", "of": {"defect": "C vacancy", "site": ["C", "2a", 0, 0, 0.1874], "charge": 0}, "method": {"name": "r²SCAN supercell, relaxed in a fixed cell", "program": "our DFT code", "known_error": "In 25 pure metals the vacancy's energy was 0.3 eV from the measured one on average and up to 1.1 eV off, and five vacancies other than O's in compounds with a gap were 0.2 to 1.1 eV too low; no alloy or metallic compound was checked, and of magnetic compounds only two oxides, whose O vacancies were 0.3 and 0.9 eV too high."}, "notes": ["It is in a supercell of 96 atoms that repeats every 10.1 Å.", "In the compound the chemical potential of C is at most its element's, and wherever it is lower, the vacancy costs less by as much.", "Only the neutral defect was calculated, though in a crystal with a gap a charged one may cost less.", "An element's sites are numbered in the order in which the structure lists them.", "The remaining notes are on the crystal's structure and ground state.", "A crystal with this formula and space group has been made, but this one began from another, predicted structure, and needn't have the same arrangement of atoms.", "The gap in r²SCAN is typically 20 to 30% too narrow, by our tests."], "caution": "The crystal's structure or ground state is in some doubt; see the notes after the results.", "values": {"formation_energy_with_its_atom_put_in_its_element_eV": 4.93, "the_same_with_no_atom_moved_eV": 5.38, "element_as": "graphite (space group P6_3/mmc)", "change_of_net_moment_muB": 0.0}, "structure": {"cell": {"a": 3.078, "c": 10.076}, "sites": [["Si", "2a", 0, 0, 0], ["Si", "2b", "1/3", "2/3", 0.25], ["C", "2a", 0, 0, 0.1874], ["C", "2b", "1/3", "2/3", 0.4381]], "relaxed_in": "r²SCAN", "starting_structure": "a calculated one from the Alexandria database"}, "ground_state": {"method": "r²SCAN", "program": "our DFT code", "energy_above_hull_meV_per_atom": 0, "magnetic_order": "none"}, "notes_on_the_results": {"notes": ["Of the sites that DFT relaxed, the cheapest is C1.", "Relaxing moves the nearest atoms: 4 Si by 0.04 Å inwards on average.", "The crystal's gap in r²SCAN is 2.60 eV, and the vacancy leaves 2.0 electrons in it, about 1.0 eV above the valence band.", "A learned potential (PET-OMat) gave DFT its first guesses, and found no other low minimum by pushing the atoms around this vacancy. DFT also started with the vacancy's four neighbours drawn together in two pairs. That gave the lowest form. In it the two shortest distances between those neighbours are 2.72 to 2.77 Å and the other four 3.11 to 3.15 Å, against 3.08 Å in the crystal. Such a search can miss a still lower form. Also relaxed: C2 from a starting structure with its neighbours drawn together in pairs, 0.14 eV higher (its largest move is Si's 0.22 Å and its highest filled level lies about 1.1 eV above the valence band); C1 from its first guess, 0.43 eV higher (its largest move is Si's 0.05 Å and its highest filled level lies about 1.8 eV above the valence band); C2 from its first guess, 0.50 eV higher (its largest move is Si's 0.05 Å and its highest filled level lies about 1.9 eV above the valence band). Part of that comparison is only on the relaxation's coarser k-points.", "The remaining notes are on the crystal's structure and ground state.", "Another structure of this formula is level with the crystal within the error of its estimate. The estimate rests on a stored DFT result in VASP's r²SCAN, shifted by a fit to the scale of our DFT code's r²SCAN. Only the shift depends on a structure that a learned potential relaxed."]}, "run_times": {"this_property": ["The learned potential PET-OMat, relaxations of a supercell with a vacancy (95 atoms, 2 defect positions): 39 s on 16 vCPUs (AMD EPYC).", "Our DFT code, r²SCAN relaxation in a fixed cell, 5 runs (95 atoms, 2×2×2 k-mesh): from 80 s (spin-polarised, 3 steps) to 3.1 min (6 steps) on 16 vCPUs, summing to 11 min.", "Our DFT code, r²SCAN relaxation in a fixed cell, 3 runs (2×2×2 k-mesh): from 7.2 min (95 atoms, 6 steps) to 10 min (96 atoms, 4 steps) on 4 vCPUs (Intel Xeon), summing to 25 min.", "Our DFT code, r²SCAN single point, 7 runs (95 atoms, spin-polarised): from 31 s (2×2×2 k-mesh) to 76 s (3×3×3 k-mesh) on 16 vCPUs, summing to 6.0 min.", "Our DFT code, r²SCAN single point, 11 runs: from 2 s (8 atoms, 96 k-points) to 12 min (95 atoms, 2×2×2 k-mesh, spin-polarised) on 4 vCPUs (Intel Xeon), summing to 52 min.", "Together these used 9.7 vCPU-hours.", "Its runs, timed or not, include those on the perfect crystal, but not any shared ones behind its element's energy."]}}